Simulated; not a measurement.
{"material": "amorphous HfSiO₄", "defect": "Pb in place of Hf", "method": "These results are calculated by density functional theory, in the hybrid HSE06 unless a key names another functional. The film is modelled by 6 periodic cells, with no surface, which were chosen from 8 for a low energy, a wide gap and few dangling bonds. First the learned potential PET-MAD-S 1.6 quenched them from the melt at about 70 K/ps, with springs to keep hot anions from pairing. r²SCAN then aged each by keeping whichever of over 100 local disturbances lowered it, and r²SCAN+rVV10 relaxed it to zero stress. Plain r²SCAN then relaxed its atoms once more. Each site is a random Hf atom of a cell. The film only relaxes about the defect, and isn't melted or annealed with it, so an impurity that was there during growth may be bonded otherwise. Our plane-wave PAW DFT code relaxed each charge at fixed volume and spin, first in r²SCAN (500 eV) from distorted starts and from the neighbouring charges' structures, and then in HSE06 (450 eV) from the best of those, at Γ. Spin–orbit coupling and zero-point motion are left out. Charged cells have Kumagai and Oba's correction, and vertical levels that of Gake et al., both in our own code, with the film's dielectric constants from perturbation theory in r²SCAN, at Γ in one to three of its cells.", "known_error": "In our tests, mostly on vacancies, H and main-group guests in oxides and nitrides, a site's thermodynamic level in HSE06 moved by 0.05 eV in VASP at the same structures (root mean square), by 0.2 in a cell four times as large, and by 0.2 with 60% more starts, which moved a mean of six sites by 0.1. Most hardly moved, and a few by 1 eV or more. Those starts moved HSE06's vertical levels by 0.4 eV, and formation energies in both HSE06 and r²SCAN by 0.2, apart from two sites in Si₃N₄. Where we compared them, HSE06's gaps of such cells lay from about 1.5 eV under measured ones (SiO₂ and AlN) to about 1 over (Nb₂O₅), so whether a level near an edge is in a real film's gap isn't settled.", "check_against_measurements": "In HSE06, eleven vertical levels in amorphous oxides were 0.9 eV from measured absorption, photoemission and detrapping energies (root mean square), which misses our bar of 0.6, though an absorption also has the attraction that these leave out. The error in a change was 1.2 eV, against 2.1 for predicting none. HSE06's thermodynamic levels in two silicate glasses failed against redox potentials in melts: under 80% of pairs were in order, and changes were worse than predicting none. A melt compensates each charge and these cells don't, and the errors follow the defect's charge, by about 1 eV for each unit.", "definitions": "A level is the Fermi level at which two relaxed charges are equal in energy, whatever barrier lies between them. A vertical level keeps the atoms of its first charge, and has no attraction between electron and hole. Each method's edges are its own highest filled and lowest empty levels of the same cell with nothing added. They can be tail states, and they and the film's own traps can lie on the miscoordinated atoms that a fast quench leaves. U is the level at which a charge gains an electron less that at which it loses one. It is given only at sites where every carrier is on or beside the defect, and the spin on the Pb changes in both steps with no bond between anions made or broken, so its mean needn't be the difference of the mean levels. A carrier counts as spread if under about half of it lies in a sphere of 15 atoms' volume. So small a cell can't hold a shallow, hydrogen-like state. A state with no unpaired electron is spin-restricted. Each method has its own state of each charge, which is the lowest that it found, except that one with a spread carrier has to be 0.7 eV lower to count, and one with a carrier trapped elsewhere 0.5 eV. Charges that weren't tried can be lower, as the film itself can trap further carriers. A bond is any contact within 0.45 Å of the covalent radii's sum that no third atom bridges at over 80°. Formation energies have the Fermi level at the method's own valence edge, and exchange atoms with fcc Pb and hcp Hf. They leave out what the glass itself gained, where undoing the defect shows a gain. If the Pb held all the change, its formal valence would be the charge plus 4.", "charges_tried": ["+1", "0", "−1", "−2"], "sites": 6, "levels": [{"charges": "+1/0", "above_valence_edge_in_hse06_ev": {"mean": 0.73, "standard_deviation": 0.33, "sites": 6}, "below_conduction_edge_in_hse06_ev": {"mean": 5.21, "standard_deviation": 0.32, "sites": 6}, "above_valence_edge_by_site_in_hse06_ev": [0.71, 0.95, 0.82, 0.89, 0.09, 0.93], "above_valence_edge_where_all_carriers_are_on_or_beside_the_defect_in_hse06_ev": {"mean": 0.56, "standard_deviation": 0.42, "sites": 3}, "above_valence_edge_in_r2scan_ev": {"mean": 0.07, "standard_deviation": 0.16, "sites": 6}, "notes_on_hse06": ["At 3 of the 6 sites a carrier lies mainly on the film's atoms beyond the defect's first neighbours at charge +1, in a trap that the film has anyway or that the defect made.", "At 2 of the 6 sites the spin changes on the atoms beside the Pb, and hardly on the Pb itself."]}, {"charges": "0/−1", "above_valence_edge_in_hse06_ev": {"mean": 2.59, "standard_deviation": 0.35, "sites": 6}, "below_conduction_edge_in_hse06_ev": {"mean": 3.35, "standard_deviation": 0.35, "sites": 6}, "above_valence_edge_by_site_in_hse06_ev": [2.59, 2.28, 2.89, 2.21, 3.11, 2.44], "above_valence_edge_in_r2scan_ev": {"mean": 1.66, "standard_deviation": 0.36, "sites": 6}}, {"charges": "−1/−2", "above_valence_edge_in_hse06_ev": {"mean": 2.04, "standard_deviation": 0.28, "sites": 6}, "below_conduction_edge_in_hse06_ev": {"mean": 3.9, "standard_deviation": 0.33, "sites": 6}, "above_valence_edge_by_site_in_hse06_ev": [2.35, 1.77, 1.91, 1.71, 2.33, 2.15], "above_valence_edge_in_r2scan_ev": {"mean": 1.31, "standard_deviation": 0.26, "sites": 6}}, {"charges": "0/−2", "above_valence_edge_in_hse06_ev": {"mean": 2.31, "standard_deviation": 0.28, "sites": 6}, "below_conduction_edge_in_hse06_ev": {"mean": 3.63, "standard_deviation": 0.31, "sites": 6}, "above_valence_edge_by_site_in_hse06_ev": [2.47, 2.02, 2.4, 1.96, 2.72, 2.3], "above_valence_edge_in_r2scan_ev": {"mean": 1.49, "standard_deviation": 0.28, "sites": 6}}], "vertical_levels": [{"from_charge": "+1", "to_charge": "0", "above_valence_edge_in_hse06_ev": {"mean": 2.08, "standard_deviation": 0.23, "sites": 3}, "below_conduction_edge_in_hse06_ev": {"mean": 3.84, "standard_deviation": 0.25, "sites": 3}, "above_valence_edge_by_site_in_hse06_ev": [2.3, null, null, 2.1, 1.83, null], "notes_on_hse06": ["At 3 of the 6 sites there is no value, as a carrier lay away from the defect, the orbital nearest the gap wasn't the defect's, the changed state wasn't found on it, or a calculation failed. The mean leaves such sites out."]}, {"from_charge": "0", "to_charge": "−1", "above_valence_edge_in_hse06_ev": {"mean": 4.46, "standard_deviation": 0.36, "sites": 6}, "below_conduction_edge_in_hse06_ev": {"mean": 1.48, "standard_deviation": 0.37, "sites": 6}, "above_valence_edge_by_site_in_hse06_ev": [4.16, 4.11, 4.51, 4.53, 5.11, 4.32]}, {"from_charge": "−1", "to_charge": "0", "above_valence_edge_in_hse06_ev": {"mean": 0.63, "standard_deviation": 0.33, "sites": 6}, "below_conduction_edge_in_hse06_ev": {"mean": 5.31, "standard_deviation": 0.36, "sites": 6}, "above_valence_edge_by_site_in_hse06_ev": [1.27, 0.44, 0.57, 0.34, 0.59, 0.56]}, {"from_charge": "−1", "to_charge": "−2", "above_valence_edge_in_hse06_ev": {"mean": 3.38, "standard_deviation": 0.2, "sites": 6}, "below_conduction_edge_in_hse06_ev": {"mean": 2.56, "standard_deviation": 0.25, "sites": 6}, "above_valence_edge_by_site_in_hse06_ev": [3.61, 3.24, 3.23, 3.15, 3.59, 3.46]}, {"from_charge": "−2", "to_charge": "−1", "above_valence_edge_in_hse06_ev": {"mean": 0.93, "standard_deviation": 0.32, "sites": 6}, "below_conduction_edge_in_hse06_ev": {"mean": 5.01, "standard_deviation": 0.37, "sites": 6}, "above_valence_edge_by_site_in_hse06_ev": [1.28, 0.63, 0.8, 0.55, 1.25, 1.08]}], "u_by_charge_in_hse06_ev": {"−1": {"mean": -0.55, "standard_deviation": 0.29, "sites": 6}}, "states_in_hse06": [{"charge": "+1", "sites_by_where_its_carriers_lie": {"on or beside the defect": 3, "some trapped elsewhere in the film": 3}, "sites_where_it_is_the_lowest_of_the_charges_tried_somewhere_in_the_gap": 6, "sites_by_unpaired_electrons": {"1": 6}, "sites_by_element_with_most_spin": {"O": 6}, "sites_with_a_new_bond_between_anions": {"O–O": 2}, "the_guests_spin_and_bonds_are_of": "the 3 of these sites with no carrier elsewhere", "spin_on_the_added_Pb_where_the_state_has_unpaired_electrons": {"mean": 0.08, "standard_deviation": 0.16, "sites": 3}, "bonds_of_the_added_Pb": {"O": {"mean_number": 5.3, "mean_length_angstrom": 2.21}}, "formation_energy_in_r2scan_ev": {"mean": 8.73, "standard_deviation": 0.15, "sites": 6}}, {"charge": "0", "sites_where_it_is_the_lowest_of_the_charges_tried_somewhere_in_the_gap": 6, "sites_by_unpaired_electrons": {"0": 6}, "bonds_of_the_added_Pb": {"O": {"mean_number": 5.8, "mean_length_angstrom": 2.17}}, "formation_energy_in_r2scan_ev": {"mean": 8.8, "standard_deviation": 0.16, "sites": 6}}, {"charge": "−1", "sites_by_where_its_carriers_lie": {"on or beside the defect": 6}, "sites_where_it_is_the_lowest_of_the_charges_tried_somewhere_in_the_gap": 0, "sites_by_unpaired_electrons": {"1": 6}, "sites_by_element_with_most_spin": {"Pb": 4, "O": 2}, "spin_on_the_added_Pb_where_the_state_has_unpaired_electrons": {"mean": 0.32, "standard_deviation": 0.03, "sites": 6}, "bonds_of_the_added_Pb": {"O": {"mean_number": 4.8, "mean_length_angstrom": 2.29}}, "formation_energy_in_r2scan_ev": {"mean": 10.46, "standard_deviation": 0.4, "sites": 6}}, {"charge": "−2", "sites_by_where_its_carriers_lie": {"on or beside the defect": 6}, "sites_where_it_is_the_lowest_of_the_charges_tried_somewhere_in_the_gap": 6, "sites_by_unpaired_electrons": {"0": 6}, "bonds_of_the_added_Pb": {"O": {"mean_number": 3.8, "mean_length_angstrom": 2.38}}, "formation_energy_in_r2scan_ev": {"mean": 11.77, "standard_deviation": 0.59, "sites": 6}}], "film": {"cells": 6, "atoms_in_a_cell": {"Hf": 18, "O": 72, "Si": 18}, "atoms_of_all_its_cells_by_number_of_bonds_in_r2scan": {"Hf": {"5": 20, "6": 59, "7": 25, "8": 4}, "O": {"2": 219, "3": 196, "4": 17}, "Si": {"4": 107, "5": 1}}, "density_in_r2scan_rvv10_g_per_cm3": 5.42, "static_dielectric_constant_in_r2scan": 9.19, "electronic_dielectric_constant_in_r2scan": 3.09, "gap_in_hse06_ev": 5.94, "gap_in_r2scan_ev": 4.77, "cells_found_to_trap_one_hole_stably_with_nothing_added_in_hse06": "6 of 6", "level_of_that_hole_above_valence_edge_in_hse06_ev": {"mean": 0.82, "standard_deviation": 0.19, "sites": 6}, "cells_found_to_trap_one_electron_stably_with_nothing_added_in_hse06": "6 of 6", "level_of_that_electron_above_valence_edge_in_hse06_ev": {"mean": 5.36, "standard_deviation": 0.13, "sites": 6}}, "run_times": ["a batch of r²SCAN relaxations in our DFT code, 116 runs (108 atoms): 13 to 825 s each on 16 vCPUs (AMD EPYC).", "a batch of HSE06 relaxations in our DFT code, 37 runs (108 atoms): 51 to 1,745 s each on 16 vCPUs (AMD EPYC).", "a batch of HSE06 single points in our DFT code, 6 runs (108 atoms): 302 to 441 s each on 16 vCPUs (AMD EPYC)."]}